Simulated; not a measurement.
{"material": "amorphous Ge₁₈Te₄₄Se₃₈", "nominal_atomic_percent": {"Ge": 18.0, "Se": 38.0, "Te": 44.0}, "how_its_cells_were_made": "A learned potential (a NEP) cooled 6 melts of about 100 atoms (starting temperature 1200 K) at 0.7 K/ps, under 0.3 GPa, and another, PET-MAD, annealed them. VASP, in r²SCAN+rVV10 without spin, then relaxed each glass's atoms and volume at 0 K. The melts were cooled under a load, which was chosen to bring six trial glasses near their measured densities. So fast a quench leaves more disorder than a real glass has, and the composition may really crystallise or unmix.", "cells": 6, "density": {"method": "The volume that VASP's r²SCAN+rVV10 gave after the learned potential's quench.", "known_error": "It was about 4% under the measured density in 32 chalcogenide glasses and films.", "g_per_cm3": 4.94}, "thermal_conductivity": {"method": "Calculated by the harmonic theory of Allen and Feldman, in r²SCAN+rVV10 without spin, by our plane-wave PAW DFT code. That relaxed each cell's atoms again at its volume, to 0.003 eV/Å, and found its force constants by perturbation theory, at 300 eV and Γ. They were interpolated to 4×4×4 wavevectors, with the long-ranged forces of the Born charges. Those forces are left out in cells 2, 3, 5 and 6, where the filled and empty levels at that k-point, which may be a defect's, lie within 0.5 eV, and the levels there are smeared by 0.05 eV. A mode's diffusivity sums its couplings to the others by the heat flux, and we gave that sum's delta function a Gaussian's standard deviation of 0.31 to 0.32 meV, which is four spacings of the lower half of the modes. The modes have Bose–Einstein statistics, and the structure is frozen at every temperature. Anharmonicity, the long free paths of sound waves, any electrons' heat and a film's interfaces are left out.", "known_error": "It usually reads low, and it failed its check on changes. For about 35 chalcogenide glasses and films at room temperature, it gave a median of about 0.75 of the measured value, and 0.6 to 1.15 for eight in ten. Most bulk selenides read about 0.7, as did Ge₂Sb₂Te₅, the best-measured film, while one laboratory's films and two Te-rich glasses mostly read high. It followed the changes among bulk Ge–Ga–Se glasses, but among like tellurides it did worse than assuming none. Other temperatures are unchecked, and many such glasses soften or crystallise below 600 K.", "numerical_tests": "In tests on about ten chalcogenide cells, another k-point moved the value at 300 K by up to 4%, and the recommended 500 eV by about 1% at most. Leaving out the Born charges' forces lowered it by 2 to 6%. VASP's force constants, with our own sum, gave 7% more in one cell. Twice the atoms moved GeSe₂'s by −1 ± 3%.", "cautions": ["Some of these results are doubtful; see the notes after them."], "at_300_k_w_per_m_k": 0.128, "its_standard_error_over_the_cells": 0.004, "by_cell_at_300_k_w_per_m_k": {"1": 0.116, "2": 0.134, "3": 0.12, "4": 0.125, "5": 0.132, "6": 0.141}, "thermal_diffusivity_at_300_k_mm2_per_s": 0.107, "by_temperature_w_per_m_k": {"100 K": 0.12, "150 K": 0.125, "200 K": 0.127, "250 K": 0.128, "300 K": 0.128, "400 K": 0.129, "500 K": 0.129, "600 K": 0.129}, "notes_on_the_results": {"cautions": ["In cells 2, 3 and 6, some interpolated modes away from Γ are imaginary, and are left out."]}}, "minimum_thermal_conductivity": {"method": "Cahill and Pohl's formula, for comparison, with the speeds of sound from Voigt's averages of VASP's r²SCAN+rVV10 elastic constants. For those a learned potential proposed how the ions follow a strain.", "known_error": "It reads high. For about 35 chalcogenides, the value at 300 K was a median 1.3 times the measured one, and 1.1 to 2.1 for eight in ten. Such cells' Young's moduli average about 14% under the measured ones, so the speeds are probably a little low.", "longitudinal_and_transverse_speeds_km_per_s": [2.16, 1.16], "at_300_k_w_per_m_k": 0.24, "at_high_temperature_w_per_m_k": 0.24}, "thermodynamics": {"method": "Our harmonic sums over the same r²SCAN+rVV10 modes of our DFT code, at constant volume.", "known_error": "They weren't checked against measurements. They leave out anharmonicity, expansion, the glass transition and the configurational entropy.", "heat_capacity_j_per_g_k": {"100 K": 0.189, "150 K": 0.217, "200 K": 0.23, "250 K": 0.237, "300 K": 0.241, "400 K": 0.245, "500 K": 0.247, "600 K": 0.249}, "vibrational_entropy_at_300_k_j_per_k_and_mole_of_atoms": 45.4, "zero_point_energy_mev_per_atom": 22.9}, "vibrations": {"method": "Our sums over the same harmonic r²SCAN+rVV10 modes and Allen–Feldman diffusivities of our DFT code, with the cells pooled. A participation ratio is 1 where all atoms share a mode's energy equally.", "known_error": "They weren't checked against measurements. In four cells of various glasses, VASP's wavenumbers agreed within about 5 cm⁻¹ (root mean square). So small a cell describes the lowest band poorly, and overstates a localised mode's participation ratio.", "columns": ["per cent of the modes", "their mean diffusivity in mm²/s", "per cent of the conductivity at 300 K", "their mean participation ratio at Γ", "per cent of the infrared intensity at Γ, by the Born charges of cells 1 and 4"], "by_wavenumber_per_cm": {"0 to 20": [3.7, 0.412, 14.6, 0.37, 0.6], "20 to 40": [11.1, 0.26, 28.0, 0.44, 3.1], "40 to 60": [13.4, 0.183, 23.7, 0.45, 5.1], "60 to 80": [13.4, 0.133, 17.2, 0.42, 5.8], "80 to 100": [11.2, 0.085, 9.1, 0.36, 6.3], "100 to 120": [6.1, 0.048, 2.8, 0.25, 5.1], "120 to 140": [4.4, 0.026, 1.1, 0.14, 4.9], "140 to 160": [5.0, 0.016, 0.7, 0.11, 6.7], "160 to 180": [5.8, 0.012, 0.6, 0.09, 5.7], "180 to 200": [4.0, 0.008, 0.3, 0.07, 2.9], "200 to 220": [3.8, 0.006, 0.2, 0.05, 3.2], "220 to 240": [4.0, 0.006, 0.2, 0.05, 6.4], "240 to 260": [4.4, 0.017, 0.7, 0.09, 23.4], "260 to 280": [4.2, 0.014, 0.5, 0.09, 10.2], "280 to 300": [3.7, 0.01, 0.3, 0.08, 6.9], "300 to 320": [1.7, 0.006, 0.1, 0.07, 3.8], "320 to 340": [0.1, 0.0, 0.0, 0.04, 0.0]}}, "run_times": ["r²SCAN+rVV10 relaxation, perturbation theory with a field and Allen–Feldman sums in our DFT code, 2 runs (100 atoms): 2,897 to 3,142 s each on 16 vCPUs (AMD EPYC).", "r²SCAN+rVV10 relaxation, perturbation theory and Allen–Feldman sums in our DFT code, 4 runs (100 atoms): 2,633 to 2,907 s each on 16 vCPUs (AMD EPYC)."]}